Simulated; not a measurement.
{"series": "Ions by the loss of nBu from Si(nBu)X2, in the gas", "what_changes": "the ligand X", "about": "These values are gathered from the members' own records, and the series may have further members that aren't given here. A pair of members is compared in the methods that have both. The methods disagree on it if two put it in opposite orders, each by more than any stated margin, and it's otherwise too close to tell if one is within that margin. Signs are counted likewise. A percentage is null where the mean size is within the margin. Agreement between methods doesn't show that they're right.", "quantities": [{"quantity": "the threshold at 0 K of dissociative attachment, with the electron on what is lost, in eV", "methods_and_checks": ["A threshold is the least energy that an electron has to bring for the parts at rest, with no barrier or resonance calculated, and a negative one means that the step gives out energy. Single points in PySCF, in a triple-zeta basis with diffuse functions (quadruple zeta for CCSD(T)), on ωB97X-D3(BJ) structures, with a shared spin–orbit shift and, unless the value is vertical, zero-point energy. A member may never have been made. Each ion has the lowest form that any start reached. Other isomers weren't searched for, and may lie lower. Thresholds of attachment aren't checked against measurements."], "members": [{"member": "e⁻ + SiH2(nBu) → SiH2 + nBu⁻ (X = H)", "ωB97M-V": 2.53, "PBE0-D3(BJ)": 2.92, "r²SCAN-D4": 2.93, "B2GP-PLYP-D3(BJ)": 2.75, "CCSD(T)": 2.58}, {"member": "e⁻ + SiMe2(nBu) → SiMe2 + nBu⁻ (X = Me)", "ωB97M-V": 2.45, "PBE0-D3(BJ)": 2.83, "r²SCAN-D4": 2.82, "B2GP-PLYP-D3(BJ)": 2.67, "CCSD(T)": 2.52}, {"member": "e⁻ + Si(nBu)F2 → SiF2 + nBu⁻ (X = F)", "ωB97M-V": 1.52, "PBE0-D3(BJ)": 1.95, "r²SCAN-D4": 1.96, "B2GP-PLYP-D3(BJ)": 1.78, "CCSD(T)": 1.61}, {"member": "e⁻ + Si(nBu)Cl2 → SiCl2 + nBu⁻ (X = Cl)", "ωB97M-V": 1.82, "PBE0-D3(BJ)": 2.21, "r²SCAN-D4": 2.19, "B2GP-PLYP-D3(BJ)": 2.07, "CCSD(T)": 1.9}], "agreement": {"margin": 0.05, "all methods": {"on_each_member's_sign": {"agree": 4, "disagree": 0}, "on_each_pair's_order": {"agree": 6, "disagree": 0}}, "PBE0-D3(BJ) against ωB97M-V": {"on_each_member's_sign": {"agree": 4, "disagree": 0}, "on_each_pair's_order": {"agree": 6, "disagree": 0}, "mean_difference": 0.397, "mean_absolute_difference_as_percent_of_the_mean_size": 19.1, "mean_absolute_difference_in_changes_between_members_as_percent_of_their_mean_size": 4.1}, "r²SCAN-D4 against ωB97M-V": {"on_each_member's_sign": {"agree": 4, "disagree": 0}, "on_each_pair's_order": {"agree": 6, "disagree": 0}, "mean_difference": 0.395, "mean_absolute_difference_as_percent_of_the_mean_size": 19.0, "mean_absolute_difference_in_changes_between_members_as_percent_of_their_mean_size": 6.6}, "B2GP-PLYP-D3(BJ) against ωB97M-V": {"on_each_member's_sign": {"agree": 4, "disagree": 0}, "on_each_pair's_order": {"agree": 6, "disagree": 0}, "mean_difference": 0.237, "mean_absolute_difference_as_percent_of_the_mean_size": 11.4, "mean_absolute_difference_in_changes_between_members_as_percent_of_their_mean_size": 4.1}, "CCSD(T) against ωB97M-V": {"on_each_member's_sign": {"agree": 4, "disagree": 0}, "on_each_pair's_order": {"agree": 6, "disagree": 0}, "mean_difference": 0.0725, "mean_absolute_difference_as_percent_of_the_mean_size": 3.5, "mean_absolute_difference_in_changes_between_members_as_percent_of_their_mean_size": 3.6}}}, {"quantity": "the threshold at 0 K of dissociative ionisation, in eV", "methods_and_checks": ["A threshold is the least energy that an electron has to bring for the parts at rest, with no barrier or resonance calculated, and a negative one means that the step gives out energy. Single points in PySCF, in a triple-zeta basis with diffuse functions (quadruple zeta for CCSD(T)), on ωB97X-D3(BJ) structures, with a shared spin–orbit shift and, unless the value is vertical, zero-point energy. A member may never have been made. Each ion has the lowest form that any start reached. Other isomers weren't searched for, and may lie lower. The check that follows covers only the members that are marked as within it. On 16 measured thresholds of dissociative ionisation (of halomethanes, three hydrides and three carbonyls), ωB97M-V is off by a mean of 0.25 eV (2.1%), which passes the limit of 3% that was set beforehand, as do its trends."], "members": [{"member": "e⁻ + SiH2(nBu) → SiH2⁺ + nBu + 2 e⁻ (X = H)", "ωB97M-V": 11.55, "PBE0-D3(BJ)": 11.69, "r²SCAN-D4": 11.61, "B2GP-PLYP-D3(BJ)": 11.54, "CCSD(T)": 11.7}, {"member": "e⁻ + SiMe2(nBu) → SiMe2⁺ + nBu + 2 e⁻ (X = Me)", "ωB97M-V": 10.17, "PBE0-D3(BJ)": 10.23, "r²SCAN-D4": 10.11, "B2GP-PLYP-D3(BJ)": 10.2, "CCSD(T)": 10.37}, {"member": "e⁻ + Si(nBu)F2 → SiF2⁺ + nBu + 2 e⁻ (X = F)", "ωB97M-V": 12.28, "PBE0-D3(BJ)": 12.4, "r²SCAN-D4": 12.22, "B2GP-PLYP-D3(BJ)": 12.3, "CCSD(T)": 12.39}, {"member": "e⁻ + Si(nBu)Cl2 → SiCl2⁺ + nBu + 2 e⁻ (X = Cl)", "ωB97M-V": 11.42, "PBE0-D3(BJ)": 11.51, "r²SCAN-D4": 11.33, "B2GP-PLYP-D3(BJ)": 11.45, "CCSD(T)": 11.54}], "agreement": {"margin": 0.05, "all methods": {"on_each_member's_sign": {"agree": 4, "disagree": 0}, "on_each_pair's_order": {"agree": 6, "disagree": 0}}, "PBE0-D3(BJ) against ωB97M-V": {"on_each_member's_sign": {"agree": 4, "disagree": 0}, "on_each_pair's_order": {"agree": 6, "disagree": 0}, "mean_difference": 0.103, "mean_absolute_difference_as_percent_of_the_mean_size": 0.9, "mean_absolute_difference_in_changes_between_members_as_percent_of_their_mean_size": 4.2}, "r²SCAN-D4 against ωB97M-V": {"on_each_member's_sign": {"agree": 4, "disagree": 0}, "on_each_pair's_order": {"agree": 6, "disagree": 0}, "mean_difference": -0.0375, "mean_absolute_difference_as_percent_of_the_mean_size": 0.6, "mean_absolute_difference_in_changes_between_members_as_percent_of_their_mean_size": 7.0}, "B2GP-PLYP-D3(BJ) against ωB97M-V": {"on_each_member's_sign": {"agree": 4, "disagree": 0}, "on_each_pair's_order": {"agree": 6, "disagree": 0}, "mean_difference": 0.0175, "mean_absolute_difference_as_percent_of_the_mean_size": 0.2, "mean_absolute_difference_in_changes_between_members_as_percent_of_their_mean_size": 2.0}, "CCSD(T) against ωB97M-V": {"on_each_member's_sign": {"agree": 4, "disagree": 0}, "on_each_pair's_order": {"agree": 6, "disagree": 0}, "mean_difference": 0.145, "mean_absolute_difference_as_percent_of_the_mean_size": 1.3, "mean_absolute_difference_in_changes_between_members_as_percent_of_their_mean_size": 4.6}}}, {"quantity": "the threshold at 0 K of dissociative attachment, with the electron on what remains, in eV", "methods_and_checks": ["A threshold is the least energy that an electron has to bring for the parts at rest, with no barrier or resonance calculated, and a negative one means that the step gives out energy. Single points in PySCF, in a triple-zeta basis with diffuse functions (quadruple zeta for CCSD(T)), on ωB97X-D3(BJ) structures, with a shared spin–orbit shift and, unless the value is vertical, zero-point energy. A member may never have been made. Each ion has the lowest form that any start reached. Other isomers weren't searched for, and may lie lower. Thresholds of attachment aren't checked against measurements."], "members": [{"member": "e⁻ + SiH2(nBu) → SiH2⁻ + nBu (X = H)", "ωB97M-V": 1.52, "PBE0-D3(BJ)": 1.51, "r²SCAN-D4": 1.36, "B2GP-PLYP-D3(BJ)": 1.62, "CCSD(T)": 1.52}, {"member": "e⁻ + SiMe2(nBu) → SiMe2⁻ + nBu (X = Me)", "ωB97M-V": 2.1, "PBE0-D3(BJ)": 2.11, "r²SCAN-D4": 1.97, "B2GP-PLYP-D3(BJ)": 2.15, "CCSD(T)": 2.08}, {"member": "e⁻ + Si(nBu)F2 → SiF2⁻ + nBu (X = F)", "ωB97M-V": 1.29, "PBE0-D3(BJ)": 1.33, "r²SCAN-D4": 1.27, "B2GP-PLYP-D3(BJ)": 1.4, "CCSD(T)": 1.37}, {"member": "e⁻ + Si(nBu)Cl2 → SiCl2⁻ + nBu (X = Cl)", "ωB97M-V": 0.72, "PBE0-D3(BJ)": 0.75, "r²SCAN-D4": 0.66, "B2GP-PLYP-D3(BJ)": 0.79, "CCSD(T)": 0.75}], "agreement": {"margin": 0.05, "all methods": {"on_each_member's_sign": {"agree": 4, "disagree": 0}, "on_each_pair's_order": {"agree": 6, "disagree": 0}}, "PBE0-D3(BJ) against ωB97M-V": {"on_each_member's_sign": {"agree": 4, "disagree": 0}, "on_each_pair's_order": {"agree": 6, "disagree": 0}, "mean_difference": 0.0175, "mean_absolute_difference_as_percent_of_the_mean_size": 1.6, "mean_absolute_difference_in_changes_between_members_as_percent_of_their_mean_size": 3.9}, "r²SCAN-D4 against ωB97M-V": {"on_each_member's_sign": {"agree": 4, "disagree": 0}, "on_each_pair's_order": {"agree": 6, "disagree": 0}, "mean_difference": -0.0925, "mean_absolute_difference_as_percent_of_the_mean_size": 6.6, "mean_absolute_difference_in_changes_between_members_as_percent_of_their_mean_size": 11.2}, "B2GP-PLYP-D3(BJ) against ωB97M-V": {"on_each_member's_sign": {"agree": 4, "disagree": 0}, "on_each_pair's_order": {"agree": 6, "disagree": 0}, "mean_difference": 0.0825, "mean_absolute_difference_as_percent_of_the_mean_size": 5.9, "mean_absolute_difference_in_changes_between_members_as_percent_of_their_mean_size": 4.8}, "CCSD(T) against ωB97M-V": {"on_each_member's_sign": {"agree": 4, "disagree": 0}, "on_each_pair's_order": {"agree": 6, "disagree": 0}, "mean_difference": 0.0225, "mean_absolute_difference_as_percent_of_the_mean_size": 2.3, "mean_absolute_difference_in_changes_between_members_as_percent_of_their_mean_size": 7.6}}}]}